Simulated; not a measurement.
{"formula": "Rh4AuZn5", "space_group": "P4/mmm", "property": "orbital make-up of the electronic states", "method": {"name": "r²SCAN, with Löwdin's projections of the states", "program": "our DFT code", "known_error": "In our tests on 61 crystals, our DFT code and VASP agreed within 0.05 eV on a centre and 1 point on a share nine times in ten, but another choice of orbitals often changes a share by 10 to 60% of itself, and typically moves a centre by 0.1 eV, or by 0.3 for an early metal's d and 0.7 for a metal's p."}, "notes": ["Our DFT code projects the states on free atoms' orbitals, made orthogonal by Löwdin's method, and our own script averages over energy, so counts and shares are approximate.", "A shell's centre is the mean energy of the middle 80% of its filled states, over all its element's atoms, and its marks are the means around their 10% and 90% points. Its count includes its share of the bonds, so a formally empty shell has one too.", "In our tests against measurement (in arXiv:1505.05245 and arXiv:2007.11150), r²SCAN put the d states of Zn and Cd 1.6 to 3.2 eV too high.", "Energies are from the Fermi level, and states are counted down to −12 eV, or −17 for Zn 3d. A shell may have gaps between its marks, so its centre is a mean and needn't be a level. Weight in a distant band can pull a mark far out, and the centre too.", "Densities of states are of both spins, and are converged to about 5%, except beside narrow peaks and in dips. Those at the Fermi level are averaged over about 0.1 eV, so beside a steep edge they take in its tail.", "The rest of the states lies in shells that aren't named, such as most elements' outer s, or in no orbital, as between the atoms. Most metals' empty p shells aren't projected on, so their neighbours' counts and shares take in part of that weight.", "These states are calculated without spin–orbit coupling, which would split Au 5d."], "structure": {"cell": {"a": 3.041, "c": 14.833}, "sites": [["Rh", "2g", 0, 0, 0.2043], ["Rh", "2g", 0, 0, 0.4019], ["Au", "1a", 0, 0, 0], ["Zn", "1d", 0.5, 0.5, 0.5], ["Zn", "2h", 0.5, 0.5, 0.1124], ["Zn", "2h", 0.5, 0.5, 0.3047]], "relaxed_in": "r²SCAN", "starting_structure": "a calculated one from the Alexandria database"}, "values": {"filled_shells": {"Rh 4d": {"electrons_per_atom": 8.7, "centre_eV": -2.02, "lower_mark_eV": -4.8, "upper_mark_eV": -0.6}, "Au 5d": {"electrons_per_atom": 9.8, "centre_eV": -5.15, "lower_mark_eV": -7.3, "upper_mark_eV": -3.4}, "Zn 3d": {"electrons_per_atom": 10.0, "centre_eV": -6.93, "lower_mark_eV": -7.6, "upper_mark_eV": -5.9}}, "states_at_the_fermi_level_per_eV_per_atom": 0.34, "mean_states_per_eV_per_atom_in_ranges_from_the_fermi_level": {"−1.5 to 0 eV": 1.05, "−0.3 to 0 eV": 0.42, "0 to 0.3 eV": 0.33, "0 to 1.5 eV": 0.27}, "shares_at_the_fermi_level_percent": {"Rh 4d": 66, "Zn 3d": 2, "Au 5d": 1, "the rest": 30}, "states_at_the_fermi_level_per_eV_per_atom_of_its_element": {"Rh 4d": 0.56, "Au 5d": 0.046, "Zn 3d": 0.015}}, "ground_state": {"method": "r²SCAN", "program": "our DFT code", "energy_above_hull_meV_per_atom": 21, "magnetic_order": "none"}, "notes_on_the_results": {"notes": ["Within 1.5 eV of the Fermi level the density of states, per eV and atom and averaged over about 0.1 eV, is highest (1.57) at −0.60 eV. It stays above half of that from −1.93 to −0.33 eV, which reaches beyond those 1.5 eV. Within 1.5 eV of the Fermi level it is lowest (0.19) at +0.80 eV."]}, "run_times": {"this_property": ["Our DFT code, r²SCAN single point with density of states (10 atoms, 432 k-points, 2,420-point k-mesh for the density of states): 21 s on 16 vCPUs (AMD EPYC)."]}}